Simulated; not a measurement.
{"formula": "Pb4Zr3TiO12", "space_group": "I4mm", "property": "barrier to an ion's migration", "of": {"ion": "Pb", "charge": 2, "mechanism": "vacancy", "path": "the easiest"}, "method": {"name": "r²SCAN in a supercell, on paths from nudged elastic bands in the learned potential PET-MAD", "program": "The DFT code, with UPET 0.3.1 and ASE 3.30 for the paths", "known_error": "For doubly charged ions in crystals without moments we have compared only four barriers with measurements, which plain r²SCAN missed by 0.1 to 0.3 eV, three of them too low; the highest of those barriers is about 2.7 eV."}, "notes": ["The barrier is the least energy, above the lowest form of one isolated vacancy, at which the hops that were found join into an endless path. The energy to make the vacancy, its binding to other defects, and zero-point motion are left out.", "The supercell has 80 atoms and repeats every 11.5 Å, with the crystal's lattice held. The vacancy is made by removing Pb²⁺, against a uniform background charge, so no polaron goes with it.", "The potential's own values and the size corrections come from structures that the learned potential PET-MAD relaxed and DFT didn't. The potential was trained on r²SCAN, and has no notion of charge.", "Each energy has its own size correction, for the strain between the defect and its periodic copies, which the potential finds in a cell of 320 atoms. By a sum over point charges, the charge's interaction with its copies makes the barrier too high by about 0.8 eV divided by the static permittivity, which wasn't calculated.", "Fixed settings of the search for hops, unless a run says otherwise: BFGS relaxes the defect's forms to 0.015 eV/Å or for 150 steps, whichever comes first. A band starts with 5 to 9 images between its ends, and has springs of 1 eV/Å² and the improved tangent. FIRE moves it to 0.3 eV/Å or for 25 steps, and then, with its top image climbing and looser limits for the others, to 0.04 eV/Å or for 80 steps. A band that passes a resting place is split there. A top image that hasn't settled is then moved on its own, by BFGS. A hop is given up if its ends relax to other places, if over 0.12 eV/Å is left on its top image, or if an atom jumps over 2.2 Å between images. In a larger cell BFGS relaxes each form and saddle to 0.01 eV/Å or for 110 steps, with a saddle kept from moving along its band. Any band still running 120 minutes into the search is stopped, and so is any relaxation at 180 minutes.", "Fixed settings of DFT's correction of a hop: it takes up to 10 quasi-Newton steps, which start from the potential's force constants and move no atom over 0.2 Å. They end once the next is predicted to change the energy by under 0.02 eV, or 0.06 after the last that is allowed, and that change is added. A saddle whose first forces reach 0.15 eV/Å (rms) is also tested by a step off it, if any step is left.", "The values leave out spin–orbit coupling.", "The remaining notes are on the crystal's structure and ground state.", "The gap in r²SCAN is typically 20 to 30% too narrow, by our tests.", "With spin–orbit coupling a gap in r²SCAN is usually too narrow, so it needn't be nearer the real one than the gap without."], "caution": "Some of these results are doubtful; see the notes after them.", "values": {"barrier_eV": 2.89, "path_crosses_the_crystal": "in the ab plane", "hops_calculated_in_DFT": [{"between": "two Pb sites", "length_Å": 3.89, "direction": "along a", "saddle_above_the_lowest_form_eV": 2.32}, {"between": "two Pb sites", "length_Å": 4.26, "direction": "along a", "saddle_above_the_lowest_form_eV": 2.89}, {"between": "two Pb sites", "length_Å": 4.29, "saddle_above_the_lowest_form_eV": 3.6}], "neighbours_of_the_moving_ion": {"at_the_limiting_saddle": "4 O at 2.31 to 2.39 Å and 1 Ti at 3.08 Å", "nearest_other_atom_there": "Zr at 3.18 Å", "nearest_O_there_had_they_not_moved": "1.90 to 2.27 Å", "nearest_O_when_it_is_on_its_lattice_site": "5 at 2.48 to 2.80 Å"}, "size_correction_in_the_barrier_eV": -0.03, "by_the_learned_potential_alone": {"barrier_eV": 2.83, "energies_along_the_limiting_hop_without_size_correction_eV": [0.01, 0.18, 0.46, 1.53, 2.87, 1.52, 0.45, 0.15, 0.0], "limiting_hop_bows_by_Å": 0.6}}, "structure": {"cell": {"a": 8.148, "c": 8.56}, "sites": [["Pb", "8c", 0.2385, 0.2385, 0], ["Zr", "2a", 0, 0, 0.2901], ["Zr", "4b", 0, 0.5, 0.2836], ["Ti", "2a", 0, 0, 0.774], ["O", "2a", 0, 0, 0.0598], ["O", "2a", 0, 0, 0.57], ["O", "4b", 0, 0.5, 0.0535], ["O", "8d", 0.2405, 0, 0.8204], ["O", "8d", 0.2511, 0, 0.3276]], "relaxed_in": "r²SCAN", "starting_structure": "an ordered model of a disordered alloy, made by putting other elements into a structure from the Materials Project or the Crystallography Open Database and relaxing it with the learned potential PET-OMat"}, "ground_state": {"method": "r²SCAN", "program": "dft", "energy_above_hull_meV_per_atom": 40, "magnetic_order": "none"}, "notes_on_the_results": {"notes": ["In PET-MAD the perfect supercell is slightly unstable: relaxed from small random shifts, its atoms end up to 0.25 Å from their sites, and its energy falls by 2.6 meV per atom, or 0.21 eV in all. The hops are those of the distorted supercell, with one of each kind standing for the rest.", "On the potential's vacancy and saddle, r²SCAN found forces of 0.15 eV/Å (rms). Relaxing them in r²SCAN moved atoms by up to 0.14 Å. That took 1 step for the vacancy and 2 steps for the saddle.", "Joining hops into one network in all three directions takes 3.60 eV, by a calculation that rests partly on structures which only the potential relaxed.", "In the supercell the potential has 2.87 eV for the saddle that limits its own easiest path, and on the same structures, with no atom moved, a second potential, PET-OMat, has 2.63 eV.", "The search follows a limited number of forms and hops, and can miss a lower path. Of 8 candidate hops, 3 were followed to a saddle.", "The remaining notes are on the crystal's structure and ground state.", "Another structure of this formula, one from the Materials Project in space group Pm, lies 9 meV per atom below the crystal."]}, "run_times": {"this_property": ["The learned potential PET-MAD, relaxations and nudged elastic bands for a vacancy's hops (79 atoms, at least 3 paths, minima and saddles relaxed again with 319 atoms): 22 min on 16 vCPUs (AMD EPYC).", "The learned potential PET-MAD, finite-difference Hessian to precondition DFT's steps, 4 runs (79 atoms): 66 s to 1.9 min each on 4 vCPUs, summing to 5.3 min.", "r²SCAN single point, 16 runs (79 atoms, 1 k-point, charged cell): 23 to 37 s each on 4 vCPUs (AMD EPYC), summing to 7.8 min.", "Together these used 6.7 vCPU-hours."]}}